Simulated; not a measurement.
{"formula": "Ce7Ni3", "space_group": "P6_3mc", "property": "relaxed structure and ground state", "method": {"name": "revPBE+D3", "program": "dft", "in_general": "The crystal is relaxed with density functional theory in a plane-wave PAW code, using revPBE+D3, with spin. That is revPBE, a GGA functional, with the D3(BJ) correction for dispersion forces. DFT starts from a learned potential's guess (PET-MAD or PET-OMat) where that lies near the starting structure, and from the starting structure too where the guess goes far. A few collinear magnetic orders are tried wherever a moment survives, and the relaxation keeps the starting symmetry unless such an order lowers it. All this is at 0 K, for perfectly ordered crystals, without zero-point energy, spin–orbit coupling or a Hubbard U."}, "notes": ["Ce's 4f electrons are in the valence. Functionals often place such levels poorly, and we haven't tested revPBE+D3 on them."], "structure": {"cell": {"a": 9.258, "c": 5.87}, "sites": [["Ce", "2b", "1/3", "2/3", 0], ["Ce", "6c", 0.1296, 0.8704, 0.1749], ["Ce", "6c", 0.4588, 0.5412, 0.4329], ["Ni", "6c", 0.1879, 0.8121, 0.715]], "relaxed_in": "revPBE+D3", "starting_structure": "a measured one from the Crystallography Open Database", "before_relaxation": {"space_group": "P6_3mc", "cell": {"a": 9.92, "c": 6.33}, "sites": [["Ce", "2b", "1/3", "2/3", 0], ["Ce", "6c", 0.125, 0.875, 0.2112], ["Ce", "6c", 0.4609, 0.5391, 0.5123], ["Ni", "6c", 0.1882, 0.8118, 0.7608]]}}, "values": {"volume_Å3_per_atom": 21.78, "density_g_per_cm3": 8.82, "formation_energy_eV_per_atom": -0.08, "band_gap_eV": 0.0, "magnetic_order": "none"}, "measured": ["Measured at an unlisted temperature: a = 9.920 Å and c = 6.330 Å (Roof et al., Acta Crystallographica 14, 1084, 1961; COD 2310310). The relaxed volume is 19.2% smaller. In the measured cell, the relaxed fractional coordinates put the farthest atom 0.31 Å from its measured place."], "notes_on_the_results": {"notes": ["Relaxed Ce₇Ni₃: space group P6_3mc, 20 atoms in the primitive cell, 21.78 Å³ per atom, 8.82 g/cm³", "Neighbours: Ce1 has 3 Ni at 2.87 Å and 9 Ce (3 at 3.24, 3 at 3.36 and 3 at 3.42 Å). Ce2 has 4 Ni (2 at 2.68, 1 at 2.86 and 1 at 3.31 Å) and 11 Ce at 3.23 to 3.60 Å. Ce3 has 4 Ni (2 at 2.75 and 2 at 3.23 Å, the nearest two 95° apart) and 10 Ce at 3.22 to 3.59 Å. Ni has 9 Ce (6 at 2.68 to 2.87 and 3 at 3.23 to 3.31 Å).", "DFT ends in this structure both from the starting structure and from a learned potential's guess.", "Formation energy: −0.080 eV per atom, from fcc Ce (space group Fm-3m) and ferromagnetic fcc Ni (space group Fm-3m).", "Magnetism: no moments. No lower state came from starting with parallel or opposed spins.", "Band gap (revPBE+D3): none, so it is a metal. The density of states at the Fermi level, averaged over about 0.1 eV, is 2.49 per eV per atom."]}, "run_times": {"this_calculation": ["revPBE+D3 single point, 10 runs (20 atoms): from 26 s (96 k-points, light settings) to 10 min (96 k-points, spin-polarised, light settings) on 4 vCPUs (AMD EPYC), summing to 54 min.", "revPBE+D3 single point, 3 runs (20 atoms, 96 k-points, spin-polarised, light settings): 9.4 to 13 min each on 16 vCPUs (Intel Xeon), summing to 32 min.", "revPBE+D3 relaxation, 3 runs (20 atoms): from 4.3 min (112 k-points, 7 steps) to 7.0 min (45 k-points, spin-polarised, 6 steps) on 16 vCPUs, summing to 18 min.", "revPBE+D3 relaxation (20 atoms, 45 k-points, 2 steps): 41 s on 4 vCPUs (AMD EPYC).", "revPBE+D3 single point with band energies (20 atoms, 175 k-points, bands at 72 k-points): 76 s on 16 vCPUs (AMD EPYC).", "s-dftd3, D3 dispersion energies at several volumes (20 atoms): 1 s on 4 vCPUs (Intel Xeon).", "Together these used 17 vCPU-hours."]}}